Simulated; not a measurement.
{"formula": "Gd3BiO4Br4", "space_group": "Amm2", "property": "altermagnetism and spin splitting", "method": {"name": "r²SCAN+rVV10", "program": "our DFT code", "known_error": "Its classing of a given order agreed with a second analysis for all 137 antiferromagnets in our tests, so it is as sure as the calculated order and structure."}, "notes": ["These values belong to the calculated collinear order, which may well not be the real one, and another order would have others.", "The values leave out spin–orbit coupling.", "The remaining notes are on the crystal's structure and ground state.", "Without spin–orbit coupling, a wide gap in r²SCAN+rVV10 of an oxide of Bi is typically within about 10% of the measured edge of absorption.", "With spin–orbit coupling a gap in r²SCAN+rVV10 is usually too narrow, so it needn't be nearer the real one than the gap without.", "r²SCAN+rVV10 can choose the wrong magnetic order, or give one to a crystal that really has none."], "caution": "The crystal's structure or ground state is in some doubt; see the notes after the results.", "values": {"is_altermagnet": false, "largest_spin_moment_within_a_sphere_μB": 6.86}, "structure": {"cell": {"a": 3.884, "b": 7.8, "c": 16.206}, "sites": [["Gd", "2a", 0, 0, 0], ["Gd", "4e", 0.5, 0.248, 0.1463], ["Bi", "2a", 0, 0, 0.5003], ["O", "2b", 0.5, 0, 0.0752], ["O", "2b", 0.5, 0, 0.5728], ["O", "4d", 0, 0.2465, 0.5734], ["Br", "2a", 0, 0, 0.2436], ["Br", "2a", 0, 0, 0.7402], ["Br", "4e", 0.5, 0.2321, 0.9011]], "relaxed_in": "r²SCAN+rVV10", "starting_structure": "a calculated one, made by putting other elements into a structure from the Materials Project or the Crystallography Open Database and relaxing it with the learned potential PET-OMat"}, "ground_state": {"method": "r²SCAN+rVV10", "program": "our DFT code", "energy_above_hull_meV_per_atom": 0, "magnetic_order": "antiferromagnetic", "kind_of_order_is_decided_in_this_method": false}, "repeats": [{"of": "an analysis of altermagnetism", "report": ["VASP calculated it again in r²SCAN+rVV10, from its magnetic order and with no atom moved. The largest moment in an atom's sphere is 6.86 μB, where it was 6.86.", "Spin symmetry: it isn't an altermagnet, since a translation takes one spin's atoms to the other's, which makes the two spins' bands the same at every k-point. None of the orders that the ground state searched is one.", "VASP made no search of its own for magnetic orders."], "run_times": {"this_calculation": ["VASP, r²SCAN+rVV10 single point, 2 runs (24 atoms, spin-polarised): 7.7 min (15 k-points, light settings) and 32 min (48 k-points) on 16 vCPUs (AMD EPYC)."]}}], "notes_on_the_results": {"notes": ["In the calculated order, spins are opposed in all of the Gd1–Gd2 pairs at 3.62 Å and in none of the Gd2–Gd2 pairs at 3.87 Å. An element's sites are numbered as they come in the structure. The real crystal's pattern can be another.", "It isn't an altermagnet, since a translation takes one spin's atoms to the other's, which makes the two spins' bands the same at every k-point. None of the orders that were searched is one.", "The remaining notes are on the crystal's structure and ground state.", "The crystal's relaxation moved far from the starting structure.", "The magnetic order is undecided, since the lowest states are too close to rank with confidence.", "The gap depends on the order: in r²SCAN+rVV10 and on the same k-points, another state, with a net moment of 7.0 μB per formula unit, has a gap that is 0.08 eV narrower."]}}